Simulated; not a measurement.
{"formula": "CoH4C6O3", "space_group": "P-1", "property": "effective masses", "method": {"name": "r²SCAN+rVV10 without spin–orbit coupling or phonons, as the bare bands' conductivity masses, averaged over each edge's carriers at 300 K", "program": "The DFT code and BoltzTraP2 26.3.1"}, "notes": ["A carrier's mass is the harmonic mean over directions.", "The distance to the next band is the least at one k-point, among the states within 0.1 eV of the edge.", "A density-of-states mass gives the effective density of states at 300 K, and can lie under the conductivity mass where a band isn't parabolic.", "Values are capped at 50 mₑ. A heavier mass is only rough, and the interpolation's noise can make it far too light.", "Coordinates of k are in the reciprocal axes of the conventional cell.", "The remaining notes are on the crystal's structure and ground state.", "In a crystal of molecules, the gap in r²SCAN+rVV10 was typically 35 to 45% narrower than by G₀W₀ in our tests."], "caution": "Some of these results are doubtful; see the notes after them.", "structure": {"cell": {"a": 6.437, "b": 6.473, "c": 7.994, "alpha": 88.74, "beta": 78.67, "gamma": 77.42}, "sites": [["Co", "2i", 0.1561, 0.2784, 0.2461], ["H", "2i", 0.1052, 0.6807, 0.1817], ["H", "2i", 0.1686, 0.3579, 0.7318], ["H", "2i", 0.3768, 0.3521, 0.4918], ["H", "2i", 0.4069, 0.5197, 0.3059], ["C", "2i", 0.0031, 0.5975, 0.27], ["C", "2i", 0.0697, 0.7974, 0.8051], ["C", "2i", 0.0744, 0.516, 0.4203], ["C", "2i", 0.246, 0.0533, 0.3594], ["C", "2i", 0.3031, 0.4378, 0.393], ["C", "2i", 0.3408, 0.2765, 0.0486], ["O", "2i", 0.2132, 0.8507, 0.8429], ["O", "2i", 0.3089, 0.9145, 0.4409], ["O", "2i", 0.4608, 0.2683, 0.921]], "relaxed_in": "r²SCAN+rVV10", "starting_structure": "a measured one from the Crystallography Open Database"}, "values": {"electron_mass_mₑ": 10, "electron_masses_by_direction_mₑ": {"at 2° from a": 5.2, "at 2° from the normal to the ac plane": 12, "at 3° from the normal to the ab plane": "over 50"}, "electron_density_of_states_mass_mₑ": 7.8, "effective_density_of_conduction_states_at_300_K_per_cm3": 5.5e+20, "conduction_bottom_at": "zone-boundary point k = (0.5, 0, 0)", "distance_to_the_next_conduction_band_eV": 0.13, "hole_mass_mₑ": 19, "hole_masses_by_direction_mₑ": {"at 14° from [011]": 8.6, "at 25° from a": 44, "at 14° from [1−11]": "over 50"}, "hole_density_of_states_mass_mₑ": 18, "effective_density_of_valence_states_at_300_K_per_cm3": 1.9e+21, "valence_top_at": "Γ", "distance_to_the_next_valence_band_eV": 0.53}, "ground_state": {"method": "r²SCAN+rVV10", "program": "dft", "energy_above_hull_meV_per_atom": 313, "magnetic_order": "none"}, "notes_on_the_results": {"notes": ["Electrons, whose edge lies at the zone-boundary point k = (0.5, 0, 0): 5.20 mₑ at 2° from a, 12.0 at 2° from the normal to the ac plane and 50 at 3° from the normal to the ab plane, with a harmonic mean of 10.2. Their density-of-states mass, with all bands and valleys, is 7.83 mₑ. At the edge's own wavevector, the next band lies 0.31 eV higher. Among the states within 0.1 eV of the edge, that vertical distance falls to about 0.13 eV.", "Holes, whose edge lies at Γ: 8.64 mₑ at 14° from [011], 43.6 at 25° from a and 59 at 14° from [1−11], with a harmonic mean of 19.3. Their density-of-states mass, with all bands and valleys, is 17.9 mₑ. At the edge's own wavevector, the next band lies 0.75 eV lower. Among the states within 0.1 eV of the edge, that vertical distance falls to about 0.53 eV.", "HSE06 puts the conduction bottom at zone-boundary point k = (0.5, 0.5, 0.5), so the electrons' masses may differ from these.", "The remaining notes are on the crystal's structure and ground state.", "Its volume ends 8% smaller than in the measured structure from which it began. The calculation leaves out thermal and zero-point expansion."], "on_the_method": {"known_error": "We have no test on crystals of molecules or on bands as narrow as its electrons' and holes', whose masses depend strongly on the functional, and whose real carriers often hop as small polarons."}}, "run_times": {"this_property": ["r²SCAN+rVV10 single point with band energies, 4 runs (28 atoms, 36 k-points): from 9 s (bands at 82 k-points) to 20 s (bands at 320 k-points) on 16 vCPUs (AMD EPYC), summing to 62 s.", "BoltzTraP2, band interpolation and Boltzmann transport (28 atoms, 4 bands, 341 irreducible k-points): 4 s on 4 vCPUs (AMD EPYC).", "Together these used 17 vCPU-minutes."]}}